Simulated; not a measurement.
{"formula": "YNiCu3", "space_group": "Cmcm", "property": "relaxed structure and formation energy", "method": {"name": "r²SCAN", "program": "dft", "known_error": "On alloys and other crystals with few anions or none in our tests, it missed measured formation enthalpies by 0.05 eV per atom and volumes by 1.5% on average. Its competing phases and elements may have used any of our builds. Put on one zero, their energies agreed within 0.13 meV per atom in nine of ten, but about one magnetic run in fifty ended in another state."}, "notes": ["A learned potential took the relaxation's first steps, and DFT finished it. No distortion of lower symmetry was looked for, except any that an order of spins or orbitals brings, so the crystal may be unstable against one.", "The hull is built from a list of measured and predicted phases of these elements, in the same method. Most of those were relaxed by a learned potential and then loosely by DFT, which in a few left the potential's cell as it was.", "In our tests the cohesive energies of 22 transition metals missed by 0.4 eV per atom on average, and a compound carries its elements' errors in proportion.", "The states at the Fermi level are averaged over about 0.1 eV.", "A label such as Cu1 counts that element's sites, in the structure's order.", "The formation energy is relative to hcp Y (ferromagnetic in r²SCAN, unlike the real metal; the moments lower that metal by about 40 meV per Y atom), ferromagnetic fcc Ni and fcc Cu.", "Our list of phases has no other structure of this formula, so none was compared."], "values": {"formation_energy_eV_per_atom": -0.146, "energy_above_hull_meV_per_atom": 99, "cohesive_energy_eV_per_atom": 4.24, "band_gap_eV": 0.0, "states_at_fermi_level_per_eV_per_atom": 0.56, "unenhanced_sommerfeld_coefficient_mJ_per_K2_per_mol_of_atoms": 1.33, "density_g_per_cm3": 7.59, "volume_Å3_per_atom": 14.8, "magnetic_order": "none", "dimensions_of_bonding": 3, "is_polar": false, "nearest_neighbours_Å": {"Cu–Cu": 2.4, "Ni–Ni": 2.4, "Y–Cu": 2.8}, "neighbours": {"Y": "12 Cu at 2.80 to 3.40 Å, 4 Ni at 3.15 Å and 2 Y at 3.46 Å", "Ni": "2 Ni at 2.40 Å, 6 Cu (4 at 2.43 and 2 at 2.49 Å) and 4 Y at 3.15 Å [icosahedron]", "Cu1": "6 Cu (2 at 2.40 and 4 at 2.73 Å), 2 Ni at 2.49 Å and 2 Y at 2.80 Å", "Cu2": "5 Cu (2 at 2.40 to 2.43 and 3 at 2.73 to 2.85 Å), 2 Ni at 2.43 Å and 4 Y (2 at 2.83, 1 at 3.11 and 1 at 3.30 Å)"}, "lowest_mixture_of_other_formulas": [{"formula": "YCu5", "space_group": "P6/mmm", "share_of_atoms": 0.629, "formation_energy_eV_per_atom": -0.194, "structure_is_from": "the Materials Project"}, {"formula": "Y3Ni7Cu2", "space_group": "R-3m", "share_of_atoms": 0.343, "formation_energy_eV_per_atom": -0.337, "structure_is_from": "Alexandria"}, {"formula": "YCu2", "space_group": "Imma", "share_of_atoms": 0.029, "formation_energy_eV_per_atom": -0.244, "structure_is_from": "the Materials Project"}], "energy_above_that_mixture_meV_per_atom": 99}, "structure": {"cell": {"a": 5.275, "b": 11.695, "c": 4.798}, "sites": [["Y", "4c", 0, 0.3933, 0.25], ["Ni", "4a", 0, 0, 0], ["Cu", "4c", 0, 0.8132, 0.25], ["Cu", "8g", 0.23, 0.1482, 0.25]], "relaxed_in": "r²SCAN", "before_relaxation": {"source": "a calculated one from the Alexandria database", "space_group": "Cmcm", "cell": {"a": 5.306, "b": 11.829, "c": 4.871}, "sites": [["Y", "4c", 0, 0.3943, 0.25], ["Ni", "4a", 0, 0, 0], ["Cu", "4c", 0, 0.8141, 0.25], ["Cu", "8g", 0.2328, 0.1479, 0.25]]}}, "notes_on_the_results": {"notes": ["No lower state came from starting with parallel or opposed spins."]}, "run_times": {"relaxation_and_ground_state": ["The learned potential PET-OMat, first guess at the structure, which DFT may not use (10 atoms): 6 s on 4 vCPUs (AMD EPYC).", "r²SCAN single point, 8 runs (10 atoms): from 13 s (240 k-points, light settings) to 34 s (720 k-points) on 4 vCPUs (Intel Xeon), summing to 2.9 min.", "r²SCAN single point, 5 runs (spin-polarised, light settings): from 8 s (10 atoms, 216 k-points) to 59 s (20 atoms, 128 k-points) on 16 vCPUs, summing to 2.2 min.", "r²SCAN relaxation (10 atoms, 256 k-points, 6 steps): 20 s on 16 vCPUs (Intel Xeon).", "r²SCAN single point with band energies (10 atoms, 336 k-points, bands at 284 k-points): 18 s on 16 vCPUs (Intel Xeon).", "Together these used 57 vCPU-minutes."]}}